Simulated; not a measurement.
{"formula": "ZrOsSi", "space_group": "Pnma", "property": "orbital make-up of the electronic states", "method": {"name": "r²SCAN, with Löwdin's projections of the states", "program": "our DFT code", "known_error": "In our tests on 61 crystals, our DFT code and VASP agreed within 0.05 eV on a centre and 1 point on a share nine times in ten, but another choice of orbitals often changes a share by 10 to 60% of itself, and typically moves a centre by 0.1 eV, or by 0.3 for an early metal's d and 0.7 for a metal's p."}, "notes": ["Our DFT code projects the states on free atoms' orbitals, made orthogonal by Löwdin's method, and our own script averages over energy, so counts and shares are approximate.", "A shell's centre is the mean energy of the middle 80% of its filled states, over all its element's atoms, and its marks are the means around their 10% and 90% points. Its count includes its share of the bonds, so a formally empty shell has one too.", "Energies are from the Fermi level, and states are counted down to −12 eV, or −17 for Zr 4d and Si 3p. A shell may have gaps between its marks, so its centre is a mean and needn't be a level. Weight in a distant band can pull a mark far out, and the centre too.", "Densities of states are of both spins, and are converged to about 5%, except beside narrow peaks and in dips. Those at the Fermi level are averaged over about 0.1 eV, so beside a steep edge they take in its tail.", "The rest of the states lies in shells that aren't named, such as most elements' outer s, or in no orbital, as between the atoms. Most metals' empty p shells aren't projected on, so their neighbours' counts and shares take in part of that weight.", "These states are calculated without spin–orbit coupling, which would split Os 5d."], "structure": {"cell": {"a": 6.44, "b": 4.071, "c": 7.41}, "sites": [["Zr", "4c", 0.0083, 0.25, 0.1857], ["Os", "4c", 0.1616, 0.25, 0.5588], ["Si", "4c", 0.2896, 0.25, 0.8794]], "relaxed_in": "r²SCAN", "starting_structure": "a calculated one from the Materials Project"}, "values": {"filled_shells": {"Zr 4d": {"electrons_per_atom": 3.0, "centre_eV": -2.56, "lower_mark_eV": -6.5, "upper_mark_eV": -0.6}, "Os 5d": {"electrons_per_atom": 7.1, "centre_eV": -2.78, "lower_mark_eV": -5.3, "upper_mark_eV": -0.8}, "Si 3p": {"electrons_per_atom": 2.9, "centre_eV": -3.83, "lower_mark_eV": -5.9, "upper_mark_eV": -1.0}}, "states_at_the_fermi_level_per_eV_per_atom": 0.13, "mean_states_per_eV_per_atom_in_ranges_from_the_fermi_level": {"−1.5 to 0 eV": 0.76, "−0.3 to 0 eV": 0.34, "0 to 0.3 eV": 0.27, "0 to 1.5 eV": 0.43}, "shares_at_the_fermi_level_percent": {"Zr 4d": 42, "Os 5d": 37, "Si 3p": 12, "the rest": 9}, "states_at_the_fermi_level_per_eV_per_atom_of_its_element": {"Zr 4d": 0.17, "Os 5d": 0.15, "Si 3p": 0.048}}, "ground_state": {"method": "r²SCAN", "program": "our DFT code", "energy_above_hull_meV_per_atom": 5, "magnetic_order": "none"}, "notes_on_the_results": {"notes": ["Within 1.5 eV of the Fermi level the density of states, per eV and atom and averaged over about 0.1 eV, is highest (1.17) at −1.00 eV. Within 1.5 eV of the Fermi level it is lowest (0.13) at +0.05 eV.", "The remaining notes are on the crystal's structure and ground state.", "The crystal lies 5 meV per atom above another structure of this formula, one built by analogy with a form of HfOsSi, in space group Ima2."]}, "run_times": {"this_property": ["Our DFT code, r²SCAN single point with density of states (12 atoms, 270 k-points, 1,440-point k-mesh for the density of states): 24 s on 16 vCPUs (AMD EPYC)."]}}